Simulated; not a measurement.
{"formula": "LaTe3", "space_group": "Cmcm", "property": "band gap", "method": {"name": "HSE06, without phonons or spin–orbit coupling, but for the values that name the coupling", "program": "dft", "known_error": "In our tests HSE06 closed several narrow gaps, of up to 0.3 eV, and an optical one of 0.75 eV. A zero can also be false where the real crystal has a lower symmetry."}, "notes": ["The calculation keeps the crystal's symmetry, so it could miss a gap that needs orbitals or charges to order, or atoms to pair."], "structure": {"cell": {"a": 4.431, "b": 26.628, "c": 4.384}, "sites": [["La", "4c", 0, 0.1693, 0.25], ["Te", "4c", 0, 0.2956, 0.25], ["Te", "4c", 0, 0.5709, 0.25], ["Te", "4c", 0, 0.9295, 0.25]], "relaxed_in": "r²SCAN+rVV10", "starting_structure": "a calculated one from the Materials Project"}, "values": {"band_gap_eV": 0.0, "band_gap_with_spin_orbit_eV": 0.0}, "measured": ["Measured: band gap 0 eV (a metal, no gap)."], "ground_state": {"method": "r²SCAN+rVV10", "program": "dft", "energy_above_hull_meV_per_atom": 0, "band_gap_eV": 0.0, "band_gap_with_spin_orbit_eV": 0.0, "magnetic_order": "none"}, "notes_on_the_results": {"notes": ["When HSE06 is made self-consistent with spin–orbit coupling, there is still no gap."]}, "run_times": {"this_property": ["HSE06 single point with band energies (8 atoms, 54 k-points, bands at 6 k-points): 26 min on 16 vCPUs (AMD EPYC).", "r²SCAN+SOC single point with band energies (8 atoms, 120 k-points, with a search for the band edges): 7.0 min on 16 vCPUs (AMD EPYC).", "HSE06+SOC single point with band energies (8 atoms, 54 k-points, bands at 2 k-points): 90 min on 32 vCPUs (AMD EPYC).", "r²SCAN single point, 2 runs (8 atoms): 5 s (48 k-points) and 15 s (336 k-points) on 4 vCPUs (AMD EPYC).", "r²SCAN single point with band energies (8 atoms, 243 k-points, bands at 182 k-points): 21 s on 16 vCPUs (AMD EPYC).", "Together these used 57 vCPU-hours."]}}